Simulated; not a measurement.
{"formula": "Ti3Mo", "space_group": "Fm-3m", "property": "plasma frequency and Fermi velocity", "method": {"name": "r²SCAN", "program": "The DFT code and BoltzTraP2 26.3.1", "known_error": "In our tests on 28 metals, its plasma frequencies missed the measured ones by 13% in the median and were mostly too high, most of all in the magnets Fe and FeSn, at 1.7 and 2.6 times the measured."}, "notes": ["BoltzTraP2 interpolated the bands from 120 irreducible k-points. The sums over the Fermi surface are at 300 K, without spin–orbit coupling. The plasma frequency is Drude's, unscreened. All electrons are taken to have one mean free path λ, which isn't calculated. Correlations that make electrons heavier are left out.", "These are the figures of the magnetic order that is given, and can change much with that order.", "The remaining notes are on the crystal's structure and ground state.", "r²SCAN can give a metal moments that are too large, or that the real one lacks, and can choose the wrong order."], "caution": "The crystal's structure or ground state is in some doubt; see the notes after the results.", "structure": {"cell": {"a": 6.419}, "sites": [["Ti", "4a", 0, 0, 0], ["Ti", "8c", 0.25, 0.25, 0.25], ["Mo", "4b", 0.5, 0.5, 0.5]], "relaxed_in": "r²SCAN", "starting_structure": "a calculated one from the Open Quantum Materials Database"}, "values": {"plasma_frequency_eV": 5.94, "rms_fermi_velocity_1e5_m_per_s": 4.2, "resistivity_times_mean_free_path_1e-16_ohm_m2": 6.18, "spin_polarisation_of_current_percent": 37}, "ground_state": {"method": "r²SCAN", "program": "dft", "energy_above_hull_meV_per_atom": 57, "magnetic_order": "ferrimagnetic"}, "notes_on_the_results": {"notes": ["The mean plasma frequency is 4.93 eV for the majority spin and 3.32 eV for the minority spin, which add in squares. In these sums the two spins have 0.74 and 0.52 states per eV and atom, with root-mean-square velocities of 4.55 and 3.65 × 10⁵ m/s. With one relaxation time, the current's spin polarisation is 37%, in favour of the majority spin.", "The remaining notes are on the crystal's structure and ground state.", "Another structure of this formula, one built by analogy with a form of Zr₃Mo, in space group Immm, lies 37 meV per atom below the crystal."]}, "run_times": {"this_property": ["r²SCAN single point with band energies, 2 runs (4 atoms, 15×15×15 k-mesh, spin-polarised): 21 s (bands at 120 k-points) and 35 s (bands at 47 k-points) on 4 vCPUs (Intel Xeon).", "r²SCAN single point with band energies (4 atoms, 15×15×15 k-mesh, bands at 320 k-points, spin-polarised): 12 s on 16 vCPUs (Intel Xeon).", "BoltzTraP2, band interpolation and Boltzmann transport, 2 runs (4 atoms, 9 bands): 11 s (120 irreducible k-points) and 12 s (47 irreducible k-points) on 4 vCPUs (Intel Xeon).", "Together these used 8.5 vCPU-minutes."]}}